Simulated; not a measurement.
{"formula": "Ca2Al(OH)6Br·2H2O", "space_group": "P-1", "property": "effective masses", "method": {"name": "r²SCAN+rVV10 without spin–orbit coupling or phonons, as the bare bands' conductivity masses, averaged over each edge's carriers at 300 K", "program": "The DFT code and BoltzTraP2 26.3.1", "known_error": "We have no test on bands as narrow as its holes', whose masses depend strongly on the functional, and whose real carriers often hop as small polarons, while in our tests the electrons' masses of 12 semiconductors were 8% off HSE06's."}, "notes": ["A carrier's mass is the harmonic mean over directions.", "The distance to the next band is the least at one k-point, among the states within 0.1 eV of the edge.", "Coordinates of k are in the reciprocal axes of the conventional cell.", "The remaining notes are on the crystal's structure and ground state.", "The gap in r²SCAN+rVV10 is typically 20 to 30% too narrow, by our tests."], "caution": "Some of these results are doubtful; see the notes after them.", "structure": {"cell": {"a": 5.677, "b": 5.712, "c": 8.576, "alpha": 73.57, "beta": 71.06, "gamma": 60.45}, "sites": [["Ca", "2i", 0.3068, 0.3159, 0.0729], ["Al", "1a", 0, 0, 0], ["O", "2i", 0.1041, 0.7221, 0.876], ["O", "2i", 0.194, 0.2256, 0.3776], ["O", "2i", 0.2618, 0.7201, 0.1255], ["O", "2i", 0.2989, 0.0877, 0.8757], ["H", "2i", 0.0001, 0.7166, 0.5656], ["H", "2i", 0.2222, 0.7178, 0.7659], ["H", "2i", 0.26, 0.7431, 0.2329], ["H", "2i", 0.2754, 0.2801, 0.4363], ["H", "2i", 0.3031, 0.1859, 0.7641], ["Br", "1h", 0.5, 0.5, 0.5]], "relaxed_in": "r²SCAN+rVV10", "starting_structure": "a calculated one from the Alexandria database"}, "values": {"electron_mass_mₑ": 0.5, "electron_masses_by_direction_mₑ": {"at 2° from a": 0.42, "at 10° from the normal to the ac plane": 0.5, "at 2° from the normal to the ab plane": 0.64}, "electron_mass_within_layers_mₑ": 0.46, "electron_density_of_states_mass_mₑ": 0.5, "effective_density_of_conduction_states_at_300_K_per_cm3": 8.9e+18, "conduction_bottom_at": "Γ", "distance_to_the_next_conduction_band_eV": 2.62, "hole_mass_mₑ": 8.4, "hole_masses_by_direction_mₑ": {"at 14° from [110]": 5.3, "at 20° from [1−10]": 7.6, "at 17° from [1−1−1]": 27}, "hole_mass_within_layers_mₑ": 6.6, "hole_density_of_states_mass_mₑ": 12, "effective_density_of_valence_states_at_300_K_per_cm3": 9.9e+20, "valence_top_at": "Γ", "distance_to_the_next_valence_band_eV": 0.0}, "ground_state": {"method": "r²SCAN+rVV10", "program": "dft", "energy_above_hull_meV_per_atom": 0, "magnetic_order": "none"}, "notes_on_the_results": {"notes": ["HSE06 puts the valence top at zone-boundary point k = (0, 0.5, 0), so the holes' masses may differ from these."]}, "run_times": {"this_property": ["r²SCAN+rVV10 single point with band energies, 5 runs (22 atoms, 48 k-points): from 6 s (bands at 132 k-points) to 12 s (bands at 320 k-points) on 16 vCPUs (AMD EPYC), summing to 45 s.", "BoltzTraP2, band interpolation and Boltzmann transport (22 atoms, 6 bands, 656 irreducible k-points): 14 s on 4 vCPUs (AMD EPYC).", "Together these used 13 vCPU-minutes."]}}